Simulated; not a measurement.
{"property": "formation energy and charge levels of a defect in a 2D semiconductor or insulator", "host": "monolayer MoS₂ (2H) under 4% biaxial tension", "formula": "MoS2", "defect": "S on a site of Mo", "symbol": "S_Mo", "series": ["Atoms on a site of Mo, in monolayer MoS₂ under 4% biaxial tension, with what is put in changing", "S_Mo in monolayer MoS₂, with the biaxial strain changing"], "method": "Plane-wave PAW DFT in our DFT code, on a free-standing monolayer that repeats only in its plane, with no symmetry and no vibrations. r²SCAN+rVV10 made 76 rough relaxations in a cell of 48 sites at one k-point, from different sites, remade bonds, random moves and net spins, and from the lowest neutral shapes among 120 relaxations in the learned potential PET-MAD and in another. r²SCAN+rVV10 relaxed the lowest few at each charge in the main cell of 108 sites at Γ, and HSE06, which has no dispersion here, relaxed the lowest few of those, and each charge's shape at the next. r²SCAN+rVV10 also tried HSE06's lowest. rev-vdW-DF2 relaxed only r²SCAN+rVV10's lowest, or failing that HSE06's. Each of these three functionals has its own lattice, which is strained and held. Forces were brought under 0.025 eV/Å. The charges from −2 to +2 were tried. The screened hybrid is a single point on HSE06's structure. It is r²SCAN with a share of exact exchange that follows the sheet's calculated screening, from 5% at short range to 100% at long range. Spin–orbit coupling is only in the values that name it, which are single points with any moment along the normal. Each listed charge's lowest state in the main cell was tested by our DFT code's search for lower electronic states. A charged cell is corrected to a lone defect by our own form of the dielectric-slab correction (after Komsa and others, Phys. Rev. X 4, 031044), with r²SCAN+rVV10's static polarisabilities and the far atoms' potentials.", "lab_check_and_known_error": "This kind missed its lab check for levels, sites and ionisation energies, and passed it for the type of doping. The levels were measured by tunnelling in Mo and W dichalcogenides on substrates, while these sheets are free, and are themselves uncertain by 0.1 to 0.35 eV. With spin–orbit shifts added, HSE06's one-electron levels missed 21 measured depths by 0.30 eV on average (14% of the gap, against a mark of 10%), mostly by being shallower, and ordered 87% of clearly different pairs rightly. Its charge transition levels missed 12 by 0.29 eV (15%), the screened hybrid's by 0.27 (14%), and both ordered only 55% rightly. HSE06 had the measured type of doping in 24 of 26 cases, and the site, shape or spin in 10 of 14, some of them measured on thicker crystals, and two hosts' ionisation energies missed by 3% on average. Before doubtful measurements were set aside those were 25 of 29, 10 of 15 and, for three hosts, 6%. No formation energy was checked against a measurement. In r²SCAN+rVV10, and mostly in Mo and W dichalcogenides, a cell about twice as large moved formation energies and levels by 0.02 eV on average (under 1% of the mean energy or gap), though a shallow carrier's can move by 0.2. In that functional VASP repeated 49 formation energies to 0.02 eV on average (0.7% of their mean size), and 99 levels to under 0.01 eV (0.3% of the gap). In 59 cases from across this kind, a search with three times the starts found an HSE06 state that was over 0.1 eV lower (4% of a typical gap) at 10 of 195 charges, by up to 0.85 eV, though at none in a Mo or W dichalcogenide.", "definitions": "A defect counts as named while its guests stay near their sites and no other atom leaves its own by most of a bond. Other defects of the same atoms, such as swaps, weren't searched in full. Charge transition levels are thermodynamic, between the lowest shapes and spins found at each charge, and include the weakly screened energy of charging a sheet in vacuum. Of the band gaps, only the screened hybrid's and G₀W₀'s have that energy too, so a level just beyond another method's edge (a negative depth) can be inside a free sheet's gap. The screened hybrid's depths can be a few tenths of an eV too large, as its gap is mostly wider than G₀W₀'s and lacks spin–orbit coupling. A substrate or a dielectric would narrow the gap, and make donors and acceptors shallower. A carrier spreads over the cell if its mean weight on the outer half of the atoms is over 60% of that on all. A charge that is only such a carrier isn't counted, and a method that doesn't hold a charge has no value for its levels. A defect that is positive at mid-gap acts as a donor, and one that is negative as an acceptor, while a neutral one may still be a deep trap. There two charges are given where a level lies within 0.1 eV, and a neutral defect's spread carrier counts as given up. The screening length is 2π times the in-plane polarisability. One-electron levels are Kohn–Sham eigenvalues above that method's valence band, aligned by the far atoms with no charge correction. They're among the ten bands on either side of the last filled one, less those that spread over the cell. Without spin or spin–orbit coupling each holds two electrons. HSE06's solid reservoirs have r²SCAN+rVV10's cells, which are scaled to its own minimum unless they hold layers, chains or molecules. In a limit that is rich in one of the host's elements, the monolayer sets the other's, and no further compound is considered. A method in which the monolayer is unstable against its elements has no such limits. Heights count from the bent sheet, and nearest atoms are in Å from the defect's middle, with z along the normal. Moments are Hirshfeld's. A small v is a vacancy.", "notes": ["In HSE06 the level to the charge +2 lies well inside the valence band, and isn't listed.", "In HSE06 the level to the charge -2 lies well inside the conduction band, and isn't listed.", "In the screened hybrid the charge +1 is stable over less than 0.15 eV, which is within the method's error.", "In HSE06 the charge -1 is stable over less than 0.15 eV, which is within the method's error."], "host_values": {"lattice_constants_Å": {"HSE06": [3.276], "r²SCAN+rVV10": [3.299], "rev-vdW-DF2": [3.297]}, "bonds_in_HSE06_Å": {"Mo–S": [2.42]}, "band_gap_eV": {"HSE06": 1.29, "screened hybrid": 1.76, "r²SCAN+rVV10": 0.88, "rev-vdW-DF2": 0.9, "r²SCAN+rVV10 with spin–orbit coupling": 0.88}, "valence_band_from_the_vacuum_eV": {"HSE06": -6.16, "screened hybrid": -6.36, "r²SCAN+rVV10": -5.9, "rev-vdW-DF2": -5.94, "r²SCAN+rVV10 with spin–orbit coupling": -5.9}, "static_screening_length_in_r²SCAN+rVV10_Å": 46.4, "formation_energy_eV_per_formula_unit": {"HSE06": -2.77, "r²SCAN+rVV10": -2.63, "rev-vdW-DF2": -2.54}}, "formation_energy_when_neutral_eV": {"from α-S and bcc Mo": {"HSE06": 5.99, "r²SCAN+rVV10": 5.42, "rev-vdW-DF2": 5.07}, "Mo-rich": {"HSE06": 7.38, "r²SCAN+rVV10": 6.74, "rev-vdW-DF2": 6.34}, "S-rich": {"HSE06": 3.22, "r²SCAN+rVV10": 2.79, "rev-vdW-DF2": 2.53}}, "charge_with_the_Fermi_level_at_mid_gap": {"HSE06": "0", "screened hybrid": "0", "r²SCAN+rVV10": "0", "rev-vdW-DF2": "0"}, "charges_stable_within_the_gap": {"HSE06": [0, -1], "screened hybrid": [1, 0, -1]}, "charge_transition_levels": [{"transition": "(+1/0)", "from_the_vacuum_eV": {"HSE06": -6.23, "screened hybrid": -6.27, "r²SCAN+rVV10": -6.28, "rev-vdW-DF2": -6.36, "r²SCAN+rVV10 with spin–orbit coupling": -6.28}, "above_the_valence_band_eV": {"HSE06": -0.08, "screened hybrid": 0.09, "r²SCAN+rVV10": -0.38, "rev-vdW-DF2": -0.42, "r²SCAN+rVV10 with spin–orbit coupling": -0.38}, "below_the_conduction_band_eV": {"HSE06": 1.36, "screened hybrid": 1.66, "r²SCAN+rVV10": 1.26, "rev-vdW-DF2": 1.32, "r²SCAN+rVV10 with spin–orbit coupling": 1.26}}, {"transition": "(0/-1)", "from_the_vacuum_eV": {"HSE06": -4.97, "screened hybrid": -4.92, "r²SCAN+rVV10": -4.91, "rev-vdW-DF2": -4.9, "r²SCAN+rVV10 with spin–orbit coupling": -4.91}, "above_the_valence_band_eV": {"HSE06": 1.19, "screened hybrid": 1.44, "r²SCAN+rVV10": 0.99, "rev-vdW-DF2": 1.04, "r²SCAN+rVV10 with spin–orbit coupling": 0.99}, "below_the_conduction_band_eV": {"HSE06": 0.1, "screened hybrid": 0.32, "r²SCAN+rVV10": -0.11, "rev-vdW-DF2": -0.14, "r²SCAN+rVV10 with spin–orbit coupling": -0.11}}], "agreement_of_the_methods": "HSE06, r²SCAN+rVV10 and rev-vdW-DF2 agree on the sign of the formation energy from the elements, and span 0.92 eV, or 15% of the largest. HSE06, screened hybrid, r²SCAN+rVV10 and rev-vdW-DF2 agree on its charge at mid-gap. From the vacuum, the 4 functionals' (+1/0) levels span 0.13 eV, or 10% of HSE06's gap. From the vacuum, the 4 functionals' (0/-1) levels span 0.07 eV, or 5% of HSE06's gap.", "states": [{"charge": 1, "method": "HSE06", "net_spin_μB": 1, "structure": "One S lies 0.93 Å sideways from a site of Mo, with 4 S at 2.33 (×2) and 2.34 (×2) Å and 2 Mo at 2.63 Å. From it, that site's other neighbours are 2 S at 3.25 Å.", "largest_moments_μB": ["S 0.49", "S 0.49", "Mo -0.10", "Mo 0.08", "Mo -0.06"], "Bader_charges_e": ["S +0.04"], "one_electron_levels_in_the_gap_eV": {"HSE06": ["0.82: up, empty, 55% on Mo, 45% on S", "0.92: down, empty, 92% on S, 8% on Mo", "0.99: down, empty, 56% on Mo, 44% on S", "1.06: down, empty, 77% on Mo, 23% on S"], "r²SCAN+rVV10 with spin–orbit coupling": ["0.28: empty", "0.44: empty", "0.55: empty", "0.67 (×2): empty"]}, "charge_correction_eV": 0.73, "nearest_atoms": ["S 0.00 0.00 0.00", "S 0.96 -1.50 1.50", "S 0.96 -1.50 -1.50", "S -0.82 1.60 1.50", "S -0.82 1.60 -1.50", "S -2.57 -1.48 1.35", "S -2.57 -1.48 -1.35", "Mo 2.58 -0.47 0.00", "Mo 0.88 2.48 0.00", "S 2.53 1.47 1.51", "S 2.53 1.47 -1.52", "Mo -2.45 2.48 0.00", "Mo 0.91 -3.35 0.00", "Mo -4.24 -0.50 0.00", "Mo -2.55 -3.42 0.00"], "next_states_found": [{"higher_by_eV": {"HSE06": 0.06}, "net_spin_μB": 1, "structure": "One S lies 0.88 Å sideways from a site of Mo, with 4 S at 2.32 (×2) and 2.34 (×2) Å and 2 Mo at 2.66 Å. From it, that site's other neighbours are 2 S at 3.44 Å."}, {"higher_by_eV": {"HSE06": 0.36}, "net_spin_μB": 3, "structure": "One S lies 0.90 Å sideways from a site of Mo, with 4 S at 2.33 (×2) and 2.35 (×2) Å and 2 Mo at 2.65 Å. From it, that site's other neighbours are 2 S at 3.23 Å."}]}, {"charge": 0, "method": "HSE06", "net_spin_μB": 0, "structure": "One S lies 0.92 Å sideways from a site of Mo, with 4 S at 2.33 Å and 2 Mo at 2.63 Å. From it, that site's other neighbours are 2 S at 3.43 Å.", "Bader_charges_e": ["S +0.07"], "one_electron_levels_in_the_gap_eV": {"HSE06": ["1.11: empty, 56% on Mo, 44% on S"], "r²SCAN+rVV10 with spin–orbit coupling": ["0.70 (×2): empty"]}, "nearest_atoms": ["S 0.00 0.00 0.00", "S 0.97 -1.50 1.50", "S 0.97 -1.50 -1.50", "S -0.82 1.60 1.50", "S -0.82 1.60 -1.50", "Mo 2.58 -0.48 0.00", "S -2.66 -1.53 1.52", "S -2.66 -1.53 -1.52", "Mo 0.87 2.49 0.00", "S 2.53 1.47 1.51", "S 2.53 1.46 -1.51", "Mo -2.44 2.47 0.00", "Mo 0.92 -3.34 0.00", "Mo -4.17 -0.55 0.00", "Mo -2.57 -3.33 0.00"], "next_states_found": [{"higher_by_eV": {"HSE06": 0.36}, "net_spin_μB": 2, "structure": "One S lies 0.92 Å sideways from a site of Mo, with 4 S at 2.34 Å and 2 Mo at 2.63 Å. From it, that site's other neighbours are 2 S at 3.23 Å."}]}, {"charge": -1, "method": "HSE06", "net_spin_μB": 1, "structure": "One S lies 0.90 Å sideways from a site of Mo, with 4 S at 2.33 Å and 2 Mo at 2.64 Å. From it, that site's other neighbours are 2 S at 3.41 Å.", "largest_moments_μB": ["Mo 0.55", "Mo 0.55", "Mo -0.23", "Mo -0.23", "S 0.07", "S 0.07", "Mo 0.05"], "Bader_charges_e": ["S +0.12"], "one_electron_levels_in_the_gap_eV": {"HSE06": ["0.58: up, filled, 51% on S, 49% on Mo", "0.04: down, filled, 93% on S, 6% on Mo", "0.22: down, filled, 71% on Mo, 29% on S"], "r²SCAN+rVV10 with spin–orbit coupling": ["0.04: filled", "0.12: filled", "0.61: filled"]}, "charge_correction_eV": 0.68, "nearest_atoms": ["S 0.00 0.00 0.00", "S 0.99 -1.46 1.52", "S 0.99 -1.46 -1.52", "S -0.77 1.60 1.52", "S -0.77 1.60 -1.53", "S -2.64 -1.52 1.52", "S -2.64 -1.52 -1.52", "Mo 2.59 -0.47 0.00", "Mo 0.89 2.49 0.00", "S 2.55 1.48 1.51", "S 2.55 1.48 -1.51", "Mo -2.42 2.49 0.00", "Mo 0.94 -3.34 0.00", "Mo -4.16 -0.54 0.00", "Mo -2.55 -3.33 0.00"]}], "lowest_neutral_shapes_of_the_search": [{"method": "r²SCAN+rVV10, roughly, in the small cell", "above_the_lowest_eV": 0.0, "net_spin_μB": 0, "structure": "One S lies 0.89 Å sideways from a site of Mo, with 4 S at 2.35 Å and 2 Mo at 2.66 Å. From it, that site's other neighbours are 2 S at 3.37 Å."}, {"method": "r²SCAN+rVV10, roughly, in the small cell", "above_the_lowest_eV": 0.83, "net_spin_μB": 0, "structure": "One S lies 0.99 Å sideways from a site of Mo, with 4 S at 2.34 (×2) and 2.41 (×2) Å and 2 Mo at 2.57 and 2.61 Å. From it, that site's other neighbours are 2 S at 2.96 and 3.00 Å. Of the host's atoms, these have drawn together: S–S from 3.04 to 2.06 Å."}], "run_times": ["r²SCAN+rVV10 single point in our DFT code (48 atoms): 20 s on 4 vCPUs (AMD EPYC).", "r²SCAN+rVV10 rough relaxations of the search, up to eight in turn, in our DFT code, 16 runs (48 atoms): 64 to 850 s each on 4 vCPUs (AMD EPYC, Intel Xeon).", "relaxations with a learned potential, and not DFT (48 atoms): 11 s on one shared H100.", "relaxations with the learned potential PET-MAD, and not DFT (48 atoms): 74 s on 16 vCPUs (Intel Xeon).", "r²SCAN+rVV10 single point in our DFT code, 6 runs (108 atoms): 23 to 141 s each on 16 vCPUs (AMD EPYC, Intel Xeon).", "r²SCAN+rVV10 relaxation in our DFT code, 10 runs (108 atoms): 64 to 263 s each on 16 vCPUs (AMD EPYC, Intel Xeon, Intel Xeon 6975P-C, Intel Xeon Platinum 8488C).", "HSE06 single point in our DFT code (108 atoms): 11 s on one H200.", "HSE06 relaxation in our DFT code, 6 runs (108 atoms): 212 to 970 s each on 16 vCPUs (AMD EPYC, Intel Xeon).", "HSE06 relaxation in our DFT code, 4 runs (108 atoms): 12 to 25 s each on one H100.", "HSE06 search for a lower electronic state in our DFT code, 6 runs (108 atoms): 33 to 140 s each on one H100.", "screened hybrid single point in our DFT code (108 atoms): 22 s on one H200.", "screened hybrid single point with a search for a lower electronic state in our DFT code, 5 runs (108 atoms): 31 to 103 s each on one H100.", "rev-vdW-DF2 single point in our DFT code (108 atoms): 31 s on 16 vCPUs (AMD EPYC).", "rev-vdW-DF2 relaxation with a search for a lower electronic state in our DFT code, 5 runs (108 atoms): 61 to 203 s each on 16 vCPUs (AMD EPYC, Intel Xeon).", "r²SCAN+rVV10 search for a lower electronic state in our DFT code, 4 runs (108 atoms): 213 to 708 s each on 16 vCPUs (AMD EPYC, AMD EPYC 9755, Intel Xeon).", "r²SCAN+rVV10 spin–orbit single point in our DFT code (108 atoms): 16 s on one H200.", "r²SCAN+rVV10 spin–orbit single point with a search for a lower electronic state in our DFT code, 4 runs (108 atoms): 17 to 32 s each on one H100."]}